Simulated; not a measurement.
{"material": "amorphous Ta₅₄Pb₂₅Zr₂₁ oxide", "nominal_atomic_percent": {"O": 66.89, "Pb": 8.28, "Ta": 17.88, "Zr": 6.95}, "how_its_cells_were_made": "The learned potential PET-MAD-S 1.6 cooled 6 melts of about 101 atoms (starting temperature 4300 to 4500 K) at 95 to 99 K/ps, with its pressure corrected to DFT's, to 45% of their starting temperature, and then to 300 K in a few ps. VASP, in r²SCAN+rVV10 without spin, then relaxed each glass's atoms and volume at 0 K. Springs kept the hot anions from pairing. So fast a quench leaves more disorder than a real glass has, and the composition may really crystallise or unmix.", "cell": "Number 4 of 6. One cell's values scatter about the glass's.", "atoms_in_the_cell": {"O": 67, "Pb": 8, "Ta": 18, "Zr": 7}, "structure": {"method": "A learned potential's quench, last relaxed in r²SCAN+rVV10 by our DFT code.", "cubic_cell_side_angstrom": 11.5, "positions_angstrom": {"O": [[10.51, 9.24, 4.67], [6.68, 2.24, 2.23], [7.37, 2.6, 4.95], [2.99, 9.42, 1.93], [4.55, 2.68, 4.06], [9.22, 10.85, 9.63], [1.93, 2.4, 11.28], [4.29, 8.95, 9.84], [8.65, 5.17, 4.02], [5.09, 7.04, 4.65], [7.36, 11.34, 4.21], [10.76, 2.54, 4.51], [2.18, 7.56, 8.46], [2.93, 7.35, 0.02], [1.57, 0.74, 6.48], [4.56, 5.1, 9.0], [2.84, 4.92, 3.22], [4.73, 7.54, 7.65], [9.34, 8.42, 8.52], [3.09, 10.12, 7.44], [6.76, 9.51, 8.27], [3.47, 2.15, 6.84], [8.87, 2.56, 8.72], [9.57, 5.94, 0.23], [1.99, 5.42, 9.45], [0.17, 9.54, 1.76], [6.12, 1.77, 10.95], [9.89, 7.43, 2.65], [0.82, 3.72, 7.65], [5.53, 0.81, 5.73], [6.07, 2.84, 7.91], [0.02, 7.82, 10.91], [1.38, 4.82, 0.56], [8.86, 3.78, 1.52], [8.15, 9.21, 6.0], [1.82, 9.88, 10.93], [10.85, 5.62, 8.55], [3.04, 3.01, 9.01], [9.43, 3.83, 6.63], [4.54, 6.58, 2.01], [11.39, 7.71, 6.85], [6.74, 10.41, 10.86], [2.01, 0.57, 9.26], [1.51, 7.12, 2.04], [3.95, 11.47, 0.3], [2.41, 7.08, 5.83], [11.33, 0.6, 11.25], [10.67, 10.62, 6.97], [0.08, 5.29, 5.57], [6.8, 4.3, 11.32], [11.23, 1.71, 8.33], [2.93, 4.88, 6.68], [3.9, 4.75, 0.18], [5.71, 6.92, 10.72], [10.91, 4.88, 2.95], [2.8, 11.09, 4.41], [7.43, 6.3, 1.67], [5.07, 0.15, 2.89], [8.75, 1.53, 0.04], [4.97, 11.43, 8.78], [10.74, 3.38, 10.27], [8.23, 5.86, 9.53], [5.23, 9.96, 6.17], [8.32, 8.1, 10.94], [5.29, 4.86, 6.27], [7.94, 0.49, 6.95], [1.96, 0.73, 1.95]], "Pb": [[5.93, 5.32, 3.39], [1.15, 9.6, 8.64], [11.28, 3.13, 1.15], [2.42, 3.33, 4.67], [0.61, 7.33, 4.22], [11.41, 0.27, 5.03], [9.59, 9.59, 2.56], [5.03, 8.48, 0.97]], "Ta": [[4.47, 3.78, 7.68], [7.02, 10.73, 5.89], [4.19, 6.5, 6.12], [1.24, 8.53, 0.65], [5.38, 0.16, 10.6], [7.51, 2.75, 0.67], [10.03, 8.99, 6.5], [1.69, 1.9, 8.0], [2.85, 5.82, 1.61], [7.31, 6.1, 11.15], [10.51, 3.67, 8.43], [3.31, 11.13, 2.58], [4.79, 9.47, 8.13], [9.3, 5.75, 2.18], [6.04, 1.61, 3.97], [10.21, 4.27, 4.78], [2.52, 4.07, 10.66], [8.05, 9.44, 9.64]], "Zr": [[3.7, 6.86, 9.67], [9.98, 6.88, 9.92], [1.22, 6.01, 7.41], [1.78, 0.4, 11.37], [7.75, 2.47, 6.94], [9.95, 1.16, 9.98], [3.65, 0.1, 6.14]]}}, "density": {"method": "The volume that VASP's r²SCAN+rVV10 gave after the learned potential's quench.", "known_error": "It was 4% from the measured density (root mean square) in 45 oxide glasses and dense films.", "g_per_cm3": 7.23}, "thermal_conductivity": {"method": "Calculated by the harmonic theory of Allen and Feldman, in r²SCAN+rVV10 without spin, by our plane-wave PAW DFT code. That relaxed the cell's atoms again at its volume, to 0.003 eV/Å, and found its force constants by perturbation theory, at 500 eV and Γ. They were interpolated to 4×4×4 wavevectors, with the long-ranged forces of the Born charges. A mode's diffusivity sums its couplings to the others by the heat flux, and we gave that sum's delta function a Gaussian's standard deviation of 0.97 meV, which is four spacings of the lower half of the modes. The modes have Bose–Einstein statistics, and the structure is frozen at every temperature. Anharmonicity, the long free paths of sound waves, any electrons' heat and a film's interfaces are left out.", "known_error": "It usually reads low, and it failed its check on films. For about 55 bulk oxide glasses at room temperature, it gave a median 0.8 of the measured value, and 0.65 to 1.1 for eight in ten. About a quarter of those were measured as diffusivities, which we multiplied by our own heat capacities. For 19 oxide and nitride films the median was 0.8 too, but that range was 0.5 to 1.6, and it predicted the changes between one laboratory's films no better than assuming none. In–Zn and In–Ga–Zn oxides read 0.45 to 0.75, and no oxide of Hf or Zr could be checked. Other temperatures are nearly unchecked, and the cold values can be much lower still, as Si₃N₄'s was at 100 K.", "at_300_k_w_per_m_k": 0.568, "along_x_y_and_z_at_300_k_w_per_m_k": [0.558, 0.588, 0.557], "by_temperature_w_per_m_k": {"100 K": 0.308, "150 K": 0.407, "200 K": 0.478, "250 K": 0.53, "300 K": 0.568, "400 K": 0.617, "500 K": 0.645, "600 K": 0.663}}, "dielectric_response": {"method": "Perturbation theory in r²SCAN+rVV10 by our DFT code, on a shifted 2×2×2 mesh, with the ions' part from the harmonic modes at Γ. One soft mode can dominate that part in a cell.", "known_error": "These weren't themselves checked against measurements. In 356 oxide cells both constants were a median 2% above those of a method in VASP, whose static constant erred by about 25% against measured oxides. That one was 1.6 to 1.8 times too high for five of nine films with much La or Zr, and only 0.4 to 0.6 of the four highest measured constants, those of Nb₂O₅, SrTa₂O₆, LaLuO₃ and a bismuth borate.", "electronic_dielectric_constant": 4.25, "static_dielectric_constant": 22.1, "mean_born_charges_e": {"O": -2.46, "Pb": 3.21, "Ta": 5.62, "Zr": 5.44}}, "run_times": ["r²SCAN+rVV10 relaxation, perturbation theory with a field and Allen–Feldman sums in our DFT code (100 atoms): 789 s on 16 vCPUs (AMD EPYC)."]}